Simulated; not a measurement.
{"formula": "LaBe3As3", "space_group": "Pnma", "property": "relaxed structure and formation energy", "method": {"name": "r²SCAN", "program": "dft", "known_error": "On compounds other than oxides and halides in our tests, it missed measured formation enthalpies by 0.06 eV per atom and volumes by 1.6% on average. Its competing phases and elements may have used any of our builds. Put on one zero, their energies agreed within 0.13 meV per atom in nine of ten, but about one magnetic run in fifty ended in another state."}, "notes": ["A learned potential took the relaxation's first steps, and DFT finished it. No distortion of lower symmetry was looked for, except any that an order of spins or orbitals brings, so the crystal may be unstable against one.", "The hull is built from a list of measured and predicted phases of these elements, in the same method. Most of those were relaxed by a learned potential and then loosely by DFT, which in a few left the potential's cell as it was.", "A label such as Be1 counts that element's sites, in the structure's order.", "The formation energy is relative to double hcp La, hcp Be and black As (not its usual form).", "Our list of phases has no other structure of this formula, so none was compared."], "caution": "Some of these results are doubtful; see the notes after them.", "structure": {"cell": {"a": 11.869, "b": 3.86, "c": 11.008}, "sites": [["La", "4c", 0.1628, 0.25, 0.0593], ["Be", "4c", 0.0493, 0.25, 0.7581], ["Be", "4c", 0.209, 0.25, 0.3553], ["Be", "4c", 0.4366, 0.25, 0.9628], ["As", "4c", 0.128, 0.25, 0.5597], ["As", "4c", 0.3589, 0.25, 0.7743], ["As", "4c", 0.4036, 0.25, 0.3588]], "relaxed_in": "r²SCAN", "before_relaxation": {"source": "a guess, made by putting other elements into another crystal's structure, and relaxing or resizing it with learned potentials", "space_group": "Pnma", "cell": {"a": 11.895, "b": 3.877, "c": 10.93}, "sites": [["La", "4c", 0.1662, 0.25, 0.0577], ["Be", "4c", 0.0461, 0.25, 0.7621], ["Be", "4c", 0.2117, 0.25, 0.355], ["Be", "4c", 0.4374, 0.25, 0.9635], ["As", "4c", 0.1271, 0.25, 0.5606], ["As", "4c", 0.3575, 0.25, 0.7758], ["As", "4c", 0.4054, 0.25, 0.3587]]}}, "values": {"formation_energy_eV_per_atom": -0.683, "energy_above_hull_meV_per_atom": 0, "cohesive_energy_eV_per_atom": 4.1, "band_gap_eV": 0.0, "states_at_fermi_level_per_eV_per_atom": 0.017, "unenhanced_sommerfeld_coefficient_mJ_per_K2_per_mol_of_atoms": 0.04, "density_g_per_cm3": 5.15, "volume_Å3_per_atom": 18.01, "magnetic_order": "none", "dimensions_of_bonding": 3, "is_polar": false, "nearest_neighbours_Å": {"Be–As": 2.27, "La–As": 3.04}, "neighbours": {"La": "7 As at 3.04 to 3.21 Å, 7 Be at 3.30 to 3.75 Å and 2 La at 3.86 Å [1 more As at 3.91 Å]", "Be1": "4 As (3 at 2.29 and 1 at 2.38 Å) [BeAs₄ tetrahedron, angles 104 to 115°]", "Be2": "4 As (2 at 2.27, 1 at 2.31 and 1 at 2.45 Å), 2 Be at 2.85 Å and 3 La (1 at 3.30 and 2 at 3.33 Å) [BeAs₄ tetrahedron, angles 103 to 116°]", "Be3": "4 As (1 at 2.27, 1 at 2.28 and 2 at 2.33 Å), 5 Be (2 at 2.58, 1 at 2.78 and 2 at 2.85 Å) and 1 La at 3.42 Å [BeAs₄ tetrahedron]", "As1": "5 Be at 2.28 to 2.45 Å and 2 La at 3.14 Å", "As2": "4 Be (3 at 2.27 and 1 at 2.29 Å) and 2 La at 3.06 Å", "As3": "3 Be (2 at 2.29 and 1 at 2.31 Å) and 3 La (2 at 3.04 and 1 at 3.21 Å)"}, "lowest_mixture_of_other_formulas": [{"formula": "Be3As2", "space_group": "P-42_1m", "share_of_atoms": 0.714, "formation_energy_eV_per_atom": -0.183, "structure_is_from": "our own calculations"}, {"formula": "LaAs", "space_group": "Fm-3m", "share_of_atoms": 0.286, "formation_energy_eV_per_atom": -1.838, "structure_is_from": "the Materials Project"}], "energy_above_that_mixture_meV_per_atom": -27}, "notes_on_the_results": {"notes": ["The states at the Fermi level are averaged over about 0.1 eV. The mesh of k-points doesn't resolve so few, so they and the Sommerfeld coefficient are only rough.", "Through its 7 As, La shares faces with 2 La, edges with 2 La and 7 Be, and corners with 13 Be. Through its 4 As, Be1 shares edges with 3 La and 1 Be, and corners with 4 La and 9 Be (Be–As–Be 104 to 180°). Through its 4 As, Be2 shares edges with 3 La and 2 Be, and corners with 3 La and 8 Be (Be–As–Be 104 to 180°). Through its 4 As, Be3 shares edges with 1 La and 5 Be, and corners with 6 La and 5 Be (Be–As–Be 107 to 112°).", "The relaxed crystal is itself among the listed phases, one built by analogy with a form of LaZn₃As₃.", "No moments survive from a start with parallel spins.", "It has no gap, as the valence and conduction bands overlap, by at least 0.08 eV.", "Its bands, in r²SCAN, touch or overlap only slightly, and that functional can close a real gap."]}, "run_times": {"relaxation_and_ground_state": ["The learned potential PET-MAD, first guess at the structure, which DFT may not use (28 atoms): 15 s on 4 vCPUs (AMD EPYC).", "r²SCAN single point (28 atoms, 20 k-points, spin-polarised): 44 s on 4 vCPUs (Intel Xeon).", "r²SCAN single point, 3 runs (28 atoms): from 12 s (84 k-points, light settings) to 28 s (84 k-points, spin-polarised, light settings) on 16 vCPUs (Intel Xeon), summing to 66 s.", "r²SCAN relaxation (28 atoms, 84 k-points, 6 steps): 35 s on 16 vCPUs (Intel Xeon).", "r²SCAN single point with band energies, 3 runs (28 atoms, 90 k-points): from 9 s (bands at 6 k-points) to 58 s (bands at 120 k-points) on 16 vCPUs, summing to 78 s.", "Together these used 52 vCPU-minutes."]}}